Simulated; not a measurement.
{"formula": "Ba3W2O9", "space_group": "R-3c", "property": "core-level binding energy in X-ray photoemission", "of": {"line": "Ba 3d5/2"}, "method": {"name": "HSE06 without the valence electrons' spin–orbit coupling, with a core electron taken out of one atom in a supercell of 56 atoms, and the valence electrons relaxed (ΔSCF)", "program": "dft", "known_error": "In our tests without moments, this calculation in HSE06 put 15 measured lines of elements past Ti too low by 0.4 to 2.8 eV, and in our runs it put the 3d lines of Ba and Cs about 5 eV below estimates that add r²SCAN's shift to the metal's measured line, so only differences between one element's crystals should be set against measurements."}, "notes": ["The hole leaves the supercell charged. The DFT code adds 0.56 eV for its periodic images, with the electrons' permittivity of 3.8 to 3.9 that it gives in r²SCAN.", "Counted from the valence band's top, an energy tells as much of that top as of the atom's charge, and a spectrum that is counted from the Fermi level would lie higher.", "The energies are the calculation's own, with no measured line to set their scale. In the supercell, the DFT code's search for a lower state of the electrons was off. Satellites, vibrations and surfaces are left out.", "The remaining notes are on the crystal's structure and ground state.", "In a wide-gap oxide of Ti, V, Nb, Ta, Mo or W, the gap in r²SCAN is typically 0 to 15% below the measured edge of absorption, by our tests."], "values": {"binding_energy_from_the_valence_band_top_eV": 773.48, "counted_from": "the valence band's top"}, "structure": {"cell": {"a": 10.159, "c": 13.996}, "sites": [["Ba", "18e", 0.3291, 0, 0.25], ["W", "12c", 0, 0, 0.145], ["O", "18e", 0.8549, 0, 0.25], ["O", "36f", -0.0014, 0.1604, 0.0896]], "relaxed_in": "r²SCAN", "starting_structure": "a measured one from the Crystallography Open Database"}, "ground_state": {"method": "r²SCAN", "program": "dft", "energy_above_hull_meV_per_atom": 0, "magnetic_order": "none"}, "notes_on_the_results": {"notes": ["The same calculation in plain r²SCAN gives 777.12 eV. Part of that difference is the core's own, and alike in all of the element's crystals."]}, "run_times": {"this_property": ["HSE06 single point (28 atoms, 18 k-points): 48 s on 16 vCPUs (AMD EPYC).", "r²SCAN DFPT permittivity and Born charges with their ground state (28 atoms, 3×3×3 k-mesh, 4×4×4 k-mesh for the field's response in a reduced basis): 2.9 min on 16 vCPUs (Intel Xeon).", "pydefect, image-charge correction: 3 s on 4 vCPUs (AMD EPYC).", "HSE06 ΔSCF core-level binding energy from a ground state and a spin-polarised core-hole run (56 atoms, 9 k-points): 17 min on 16 vCPUs (AMD EPYC).", "r²SCAN single point (28 atoms, 18 k-points): 7 s on 4 vCPUs (AMD EPYC).", "r²SCAN ΔSCF core-level binding energy from a ground state and a spin-polarised core-hole run (56 atoms, 9 k-points): 43 s on 16 vCPUs (AMD EPYC).", "Together these used 5.8 vCPU-hours."]}}